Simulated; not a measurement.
{"formula": "Th2Zn", "space_group": "I4/mcm", "property": "orbital make-up of the electronic states", "method": {"name": "r²SCAN, with Löwdin's projections of the states", "program": "our DFT code", "known_error": "In our tests on 61 crystals, our DFT code and VASP agreed within 0.05 eV on a centre and 1 point on a share nine times in ten, but another choice of orbitals often changes a share by 10 to 60% of itself, and typically moves a centre by 0.1 eV, or by 0.3 for an early metal's d and 0.7 for a metal's p."}, "notes": ["Our DFT code projects the states on free atoms' orbitals, made orthogonal by Löwdin's method, and our own script averages over energy, so counts and shares are approximate.", "A shell's centre is the mean energy of the middle 80% of its filled states, over all its element's atoms, and its marks are the means around their 10% and 90% points. Its count includes its share of the bonds, so a formally empty shell has one too.", "In our tests against measurement (in arXiv:1505.05245 and arXiv:2007.11150), r²SCAN put the d states of Zn and Cd 1.6 to 3.2 eV too high.", "Energies are from the Fermi level, and states are counted down to −12 eV, or −17 for Th 6d and Zn 3d. A shell may have gaps between its marks, so its centre is a mean and needn't be a level. Weight in a distant band can pull a mark far out, and the centre too.", "Densities of states are of both spins, and are converged to about 5%, except beside narrow peaks and in dips. Those at the Fermi level are averaged over about 0.1 eV, so beside a steep edge they take in its tail.", "The rest of the states lies in shells that aren't named, such as most elements' outer s, or in no orbital, as between the atoms. Most metals' empty p shells aren't projected on, so their neighbours' counts and shares take in part of that weight.", "The d shell of Th is wide enough to take in part of the neighbours' states, so its weight in the filled states and at the Fermi level can be too high.", "The f shell of Th is empty in the free atom, so its count is mixed in from other states, and its weight in the filled states and at the Fermi level depends much on the projection.", "These states are calculated without spin–orbit coupling, which would split Th 5f and Th 6d."], "structure": {"cell": {"a": 7.647, "c": 5.518}, "sites": [["Th", "8h", 0.1581, 0.6581, 0], ["Zn", "4a", 0, 0, 0.25]], "relaxed_in": "r²SCAN", "starting_structure": "a measured one from the Crystallography Open Database"}, "values": {"filled_shells": {"Th 6d": {"electrons_per_atom": 3.2, "centre_eV": -1.36, "lower_mark_eV": -3.6, "upper_mark_eV": -0.3}, "Th 5f": {"electrons_per_atom": 0.4, "centre_eV": -0.8, "lower_mark_eV": -2.7, "upper_mark_eV": -0.1}, "Zn 3d": {"electrons_per_atom": 9.9, "centre_eV": -7.16, "lower_mark_eV": -7.4, "upper_mark_eV": -6.9}}, "states_at_the_fermi_level_per_eV_per_atom": 0.91, "mean_states_per_eV_per_atom_in_ranges_from_the_fermi_level": {"−1.5 to 0 eV": 1.18, "−0.3 to 0 eV": 1.24, "0 to 0.3 eV": 0.82, "0 to 1.5 eV": 1.23}, "shares_at_the_fermi_level_percent": {"Th 6d": 60, "Th 5f": 20, "Zn 3d": 1, "the rest": 20}, "states_at_the_fermi_level_per_eV_per_atom_of_its_element": {"Th 6d": 0.83, "Th 5f": 0.27, "Zn 3d": 0.014}}, "ground_state": {"method": "r²SCAN", "program": "our DFT code", "energy_above_hull_meV_per_atom": 0, "magnetic_order": "none"}, "notes_on_the_results": {"notes": ["Within 1.5 eV of the Fermi level the density of states, per eV and atom and averaged over about 0.1 eV, is highest (2.10) at the upper end of that range. Within 1.5 eV of the Fermi level it is lowest (0.79) at the lower end of that range."]}, "run_times": {"this_property": ["Our DFT code, r²SCAN single point with density of states (6 atoms, 8×8×8 k-mesh, 15×15×15 k-mesh for the density of states): 21 s on 16 vCPUs (AMD EPYC)."]}}